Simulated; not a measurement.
{"formula": "Cs2NaC6N9", "space_group": "P6_3/m", "property": "lattice thermal conductivity", "of": {"temperature_K": 300}, "method": {"name": "the phonons' Boltzmann equation with three-phonon, four-phonon and isotope scattering, and wave-like tunnelling between branches, on forces from r²SCAN", "program": "The DFT code, phono3py 4.13 and FourPhonon 1.3, with our own scripts for the force constants", "known_error": "In our tests near 300 K, some in PBEsol, crystals that were too anharmonic for this method or had imaginary modes came out at 0.3 to 4 times the measured value."}, "notes": ["The crystal is taken as perfectly ordered, and any mixing of its elements on one kind of site, as in a solid solution, would usually lower the conductivity, and greatly if their masses differ widely.", "An element's sites are numbered in the order in which the structure lists them.", "Wavevectors q are in the reciprocal axes of the conventional cell.", "The remaining notes are on the crystal's structure and ground state.", "The gap in r²SCAN is typically 20 to 30% too narrow, by our tests."], "caution": "Some of these results are doubtful; see the notes after them.", "values": {"conductivity_W_per_m_K": null}, "structure": {"cell": {"a": 7.01, "c": 14.721}, "sites": [["Cs", "4f", "1/3", "2/3", 0.0716], ["Na", "2b", 0, 0, 0], ["C", "12i", 0.1442, 0.3403, 0.6726], ["N", "6h", 0.357, 0.2907, 0.25], ["N", "12i", 0.13, 0.8025, 0.5984]], "relaxed_in": "r²SCAN", "starting_structure": "a calculated one from the Materials Project"}, "ground_state": {"method": "r²SCAN", "program": "dft", "energy_above_hull_meV_per_atom": 118, "magnetic_order": "none"}, "notes_on_the_results": {"notes": ["The conductivity isn't settled, since the calculation gives its phonons a mean width of 47.0% of their frequencies, counting none as over 100%, which is too wide for the method, whose limit is 8%. That width may be the method's error, since the crystal has stiff bonds, with phonons up to 2305 cm⁻¹, and where such bonds swing, as in a molecular ion, this method can overstate four-phonon scattering. Without four-phonon scattering, whose calculated rates are unsure once they are so high, the mean width would be 6.0%. The fitted force constants give no imaginary phonon.", "The solution itself came to 1.05 W/(m K), as a mean over directions. That and the figures below may be far off, and count as no values. In our tests, crystals that were too anharmonic mostly came out at 0.4 to 0.9 times their measured conductivities, but CuI at 4 times. The force constants were fitted to the forces in 40 randomly displaced supercells, with Born charges found by perturbation theory with r²SCAN.", "By direction, the solution came to 0.42 W/(m K) in the plane of a and b, and 2.32 along c.", "The heat capacity is 1.61 MJ/(m³ K). In displacements as large as classical thermal motion's, the cubic forces are 17% of the harmonic ones. The strongest bonds set that figure, which says little of a loosely held atom. Over all the modes, most of which carry little heat, the phonons' widths are on average 47.0% of their frequencies, and would be 6.0% without four-phonon scattering. Four-phonon collisions make 65% of the scattering of those that carry the heat.", "Half of the heat is carried by phonons below 30 cm⁻¹, and nine tenths below 51, in a spectrum that reaches 2305 and whose widest gap runs from 1409 to 2203. Half is carried by free paths of over 2.7 nm, in modes that hold 0.63% of the heat capacity. Half is carried by phonons that are faster than 1.5 km/s, and half by those that live longer than 1.7 ps. These medians follow whichever modes still carry the heat, so more scattering can raise them. Those figures are of the mean over directions. In the worst one, half of the heat is carried by modes that hold 0.37% of the heat capacity, and the carriers' velocities have a median component that way of 1.2 km/s, and their lifetimes a median of 1.9 ps. In the best, those are 0.17%, 1.7 km/s and 1.6 ps.", "By frequency, in steps of 20 cm⁻¹ from zero, the shares of the heat are 20, 64, 7, 2, 1 and 2%, with 4% above 120. By branch, counted from the lowest at each wavevector, the first 6 carry 26, 21, 14, 5, 21 and 1%, and the other 102 together 11%.", "These are the 8 modes with the largest shares of the heat on this mesh of 147 wavevectors, each with its number of equivalent wavevectors, its frequency, speed and lifetime, and their joint share: branch 3 at q = (1/7, 0, 0), ×6, 23 cm⁻¹, 2.7 km/s, 3.2 ps, 11.4%; branch 5 at q = (1/7, 0, 1/3), ×12, 33 cm⁻¹, 2.7 km/s, 1.7 ps, 10.3%; branch 5 at q = (0, 0, 1/3), ×2, 31 cm⁻¹, 3.4 km/s, 3.3 ps, 7.1%; branch 1 at q = (1/7, 0, 0), ×6, 9 cm⁻¹, 1.2 km/s, 10 ps, 7.0%; branch 2 at q = (1/7, 0, 0), ×6, 13 cm⁻¹, 1.7 km/s, 3.8 ps, 5.0%; branch 2 at q = (1/7, 0, 1/3), ×12, 22 cm⁻¹, 1.9 km/s, 1.4 ps, 4.1%; branch 1 at q = (1/7, 0, 1/3), ×12, 17 cm⁻¹, 1.5 km/s, 1.9 ps, 3.7%; branch 1 at q = (1/7, 1/7, 1/3), ×12, 25 cm⁻¹, 1.5 km/s, 2.1 ps, 3.2%. The modes nearest Γ also stand for the longer waves that the mesh misses, so their shares, and those of the lowest frequencies, depend on the mesh. The four-phonon rates are sampled at random, so the lifetime and share of a mode that is scattered mostly that way can be far off.", "It would be 29% higher without four-phonon scattering, the same with one isotope of each element, and the same by relaxation times. Tunnelling between modes gives 90% of it, or 0.95 W/(m K), which is left out of the shares of the heat above. In grains of 100 nm, whose walls scatter every phonon, it is 1.05 W/(m K), or 100% as much. That includes 0.95 W/(m K) of tunnelling, which was calculated again with the walls' scattering added to the modes' widths. Of the heat in those grains, tunnelling aside, half is carried below 30 cm⁻¹ and nine tenths below 53, and the lowest three branches carry 61%. With tunnelling, the conductivity within such a grain is 0.41 W/(m K) along a, 0.41 along b and 2.32 along c. Tunnelling isn't calculated again for the mean values without four-phonon scattering and with one isotope of each element, but is held at 0.95 W/(m K).", "By the fitted force constants, the lowest optical mode at Γ is 24 cm⁻¹, moving the atoms mostly perpendicular to c, with 70% of its kinetic energy on Cs and 20% on N (19% on N2); and the lowest mode of the waves that double the cell, at A, is 16 cm⁻¹, moving the atoms mostly perpendicular to c, with 61% of its kinetic energy on Cs, 24% on N (18% on N2) and 11% on C. Under 40 cm⁻¹ the fit can be off by tens of cm⁻¹, and can hide a weak instability. A mode can be low because its atoms are heavy, so these shares needn't show which atom is held most loosely.", "At 300 K its phonons are strongly damped. Heat then also shifts their frequencies, which is left out, and can change the value by a third or more. The widths and the four-phonon share may be too high, and the conductivity too low, since the crystal has stiff bonds, with phonons up to 2305 cm⁻¹, and where such bonds swing, as in a molecular ion, this method can overstate four-phonon scattering.", "In its harmonic spectrum, by frozen waves, a mode at Γ or on the zone's boundary is too soft, beside the calculation's noise, to be sure of its frequency or that it's real."]}, "run_times": {"this_property": ["Drawing of randomly displaced supercells: 3 s on 4 vCPUs (Intel Xeon).", "r²SCAN single point, 42 runs: from 6 s (108 atoms, 2 k-points) to 47 s (180 atoms, 4 k-points) on 16 vCPUs, summing to 9.4 min.", "r²SCAN single point, 2 runs (108 atoms, 1 k-point): 42 to 47 s each on 4 vCPUs (AMD EPYC).", "r²SCAN DFPT permittivity and Born charges with their ground state (36 atoms, 32 k-points, further k-points of its own for the field's response): 34 s on 16 vCPUs (Intel Xeon).", "phono3py and FourPhonon, phonon Boltzmann transport with three-phonon scattering and randomly sampled four-phonon processes, after a fit of force constants to given forces (36 atoms, 147 three-phonon q-points): 4.9 min on 16 vCPUs (AMD EPYC).", "Together these used 4.1 vCPU-hours."]}}